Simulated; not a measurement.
{"material": "amorphous SiO₂/largely crystalline HfO₂ with an oxide layer of Bi", "family": "dipole layers between amorphous silica and largely crystalline hafnia", "design": {"dopant": "Bi", "codopant": null, "share": 50}, "added_cations_1e14_per_cm2": {"Bi": 7.26}, "method": "Learned potentials made this structure. NEP89 quenched the two films, and PET-MAD relaxed them, and then, with every mass set to 25 u, melted the middle of the stack at 5000 K, held it at 3200 K for 4.5 ps, cooled it to 1400 K in 9 ps and then to 100 K, and relaxed it. r²SCAN at 500 eV (PAW, Γ point, dipole correction) then relaxed it for up to 12 steps, towards 0.12 eV/Å. Atoms tagged 0 stayed where the potentials put them, and those tagged 2 moved as one body. The undoped stacks' and crystalline oxides' values were calculated beforehand in the DFT code, with the same PAW files. A threshold shift is the vacuum step of a blank, which is the same stack with a layer of HfO₂, less this stack's.", "check_against_measurements": "This method missed its check: for six elements, differences between mean shifts were 0.32 V off, where 0.25 was allowed and predicting no change gives 0.44. That supports a large change's direction, and not its size. The other quantities are unchecked. No measured shift was compared for Bi.", "limits": "There is no silicon channel, gate metal or fixed charge, and the layer was put at the interface by hand. The potentials have no explicit long-range electrostatics. PET-MAD's energies favour large dipoles more than r²SCAN's do, so it probably exaggerates differences between layers. The slab's free faces can set its gap. The melt's height is fixed by an assumed volume for each oxide, which the added thickness mostly repeats.", "note": "This is one small glass. Its step scatters from glass to glass by 0.6 to 1.2 V, depending on the layer, so only the mean of many is a prediction. A state's shares are as the DFT code divides it among the atoms, and another division would give other shares.", "zero_of_the_shifts": "The blank only adds HfO₂ to HfO₂, which should shift nothing, yet its vacuum step lies 0.26 ± 0.05 V from that of the stack with no layer, for an unknown cause. So the zero of these shifts is unsure by about that much, and those from the blank were mostly more negative than the measured ones.", "threshold_shift_of_all_cells_V": {"mean": -0.673, "standard_error": 0.064, "cells": 128, "mean_from_the_stack_with_no_layer": -0.408}, "r2SCAN": {"vacuum_step_hafnia_less_silica_eV": -0.809, "slab_gap_eV": 3.319, "highest_filled_state_shares": {"O": 0.77, "Si": 0.0, "Hf": 0.03, "Bi": 0.2}, "lowest_empty_state_shares": {"O": 0.45, "Si": 0.02, "Hf": 0.02, "Bi": 0.52}, "threshold_shift_V": -1.087, "largest_force_left_eV_per_angstrom": 0.12, "dopants": {"Bi": {"effective_coordination_number": 3.87, "oxygen_bond_angstrom": 2.226, "share_of_its_oxygens_on_Si": 0.26, "share_of_its_oxygens_on_Hf": 0.67}}, "Si_O_Si_bridges": 44, "oxygens_on_one_Si": 8, "O_O_bonds": 0}, "structure_from_the_learned_potentials": {"cell_angstrom": [10.5, 10.5, 30.0], "elements": "O O O O Si Si O Si Si Si Si O O Si O O O O Si O O O Si O O O Si Si O Si Si Si Si O O O O Si O O O Si O Si O O O O Si O O O O O O Si Si O Si O O O O O Si O O O O Si O O Hf O O O O O O O O O O O O O O Hf O Hf O Hf O O Hf O O O O O Hf Hf O Hf O O O O O Hf O Hf Hf Hf O Hf O Hf O Hf O O O O O O Hf Hf Hf O Hf O O O Hf Hf Hf O O O O Hf Hf O O O Bi Bi O Bi O Bi Bi O O Bi O O Bi O O O O Bi", "tags": "11100110101111110100100100100100010101110111101110000011010011101010010111211112112221122211221212112121222222211222121212121112221211212112111211111111111111111111", "positions_angstrom": [[1.209, 2.753, 10.193], [3.044, 5.029, 13.699], [10.12, 2.739, 12.402], [1.158, 9.436, 7.555], [10.282, 9.322, 8.362], [4.6, 7.44, 12.846], [0.291, 5.665, 19.965], [3.871, 9.848, 6.87], [0.853, 2.088, 11.638], [7.702, 5.45, 6.821], [4.076, 0.111, 9.739], [3.242, 7.661, 13.706], [1.434, 4.899, 11.578], [7.306, 6.586, 14.077], [2.54, 10.482, 13.827], [0.493, 0.552, 11.5], [6.388, 6.367, 6.622], [0.87, 6.588, 13.503], [8.786, 3.986, 9.214], [4.925, 8.612, 6.7], [10.236, 4.698, 9.424], [4.45, 1.598, 9.191], [5.206, 7.167, 7.383], [9.426, 9.154, 12.374], [5.641, 7.363, 8.948], [8.546, 9.056, 5.782], [1.644, 8.012, 13.548], [4.771, 2.083, 7.678], [7.656, 3.997, 6.087], [1.182, 4.382, 10.039], [1.164, 9.407, 5.944], [3.706, 4.853, 8.278], [9.131, 0.048, 6.185], [4.776, 4.946, 9.508], [3.899, 6.18, 7.342], [8.192, 5.665, 12.98], [9.299, 10.493, 7.814], [7.455, 4.762, 11.817], [7.223, 10.45, 12.416], [6.713, 5.916, 10.948], [9.624, 7.906, 7.901], [0.192, 9.49, 11.469], [0.994, 8.749, 14.82], [8.237, 9.584, 13.378], [5.477, 10.107, 10.411], [0.422, 7.996, 5.536], [3.023, 0.068, 10.98], [4.353, 6.851, 11.333], [5.38, 6.315, 10.17], [3.931, 3.467, 7.446], [6.352, 2.299, 7.546], [4.395, 0.877, 6.635], [0.125, 0.099, 5.478], [2.744, 9.601, 5.685], [8.63, 0.075, 14.554], [3.088, 0.671, 12.516], [9.46, 7.758, 6.266], [0.763, 4.181, 14.305], [7.792, 2.586, 6.892], [8.871, 6.288, 6.045], [6.614, 3.703, 12.676], [8.196, 3.818, 10.699], [5.689, 6.513, 13.626], [8.246, 1.367, 5.902], [5.708, 10.25, 12.015], [8.867, 2.793, 8.103], [1.428, 8.65, 12.07], [2.251, 5.004, 8.977], [7.91, 5.144, 8.427], [1.476, 5.132, 13.206], [3.472, 9.816, 8.458], [10.457, 9.168, 9.926], [8.781, 0.557, 16.531], [7.73, 9.488, 16.957], [1.53, 9.474, 24.519], [5.68, 5.872, 20.072], [1.028, 8.087, 19.769], [1.209, 6.652, 17.286], [3.218, 6.06, 20.867], [6.773, 5.976, 24.522], [2.996, 4.466, 18.809], [8.835, 7.798, 18.644], [1.845, 7.724, 22.702], [9.588, 9.479, 24.469], [9.584, 5.984, 24.477], [5.903, 7.988, 18.356], [8.721, 0.777, 18.739], [5.625, 0.727, 24.09], [4.375, 4.234, 22.509], [8.217, 5.98, 23.0], [6.163, 0.582, 18.791], [1.997, 6.241, 19.088], [4.375, 0.727, 22.504], [7.101, 4.229, 22.706], [1.572, 0.188, 15.669], [7.1, 0.728, 22.706], [8.382, 4.065, 18.72], [4.331, 5.986, 24.467], [8.439, 6.016, 20.937], [8.328, 2.424, 20.839], [5.629, 4.228, 24.094], [4.843, 0.618, 20.421], [7.099, 7.728, 22.708], [4.55, 4.189, 20.235], [1.848, 0.727, 22.702], [9.627, 0.728, 22.516], [9.587, 2.478, 24.471], [6.774, 9.478, 24.522], [1.846, 4.23, 22.696], [2.963, 9.476, 22.986], [4.332, 9.479, 24.459], [9.749, 0.892, 20.43], [2.295, 9.508, 19.04], [0.382, 0.726, 24.097], [9.626, 4.23, 22.517], [5.625, 7.727, 24.094], [5.13, 10.114, 15.76], [0.383, 4.227, 24.098], [2.71, 1.698, 16.328], [0.38, 7.725, 24.1], [3.344, 9.474, 20.818], [1.529, 5.973, 24.52], [8.744, 9.457, 20.742], [1.53, 2.48, 24.513], [5.94, 9.32, 20.58], [3.168, 2.516, 20.799], [4.774, 7.632, 20.353], [2.966, 5.978, 22.989], [8.215, 9.478, 22.998], [4.332, 2.479, 24.458], [7.172, 2.438, 18.899], [6.774, 2.478, 24.518], [2.632, 9.487, 17.01], [3.443, 7.717, 18.793], [8.217, 2.478, 22.996], [9.712, 7.533, 20.389], [2.964, 2.479, 22.984], [5.723, 2.476, 20.521], [4.684, 5.757, 16.554], [9.628, 7.725, 22.516], [0.055, 9.906, 16.964], [9.404, 4.269, 20.378], [7.373, 9.355, 18.908], [4.374, 7.726, 22.506], [4.65, 3.166, 14.873], [7.681, 8.162, 13.914], [3.213, 4.402, 15.914], [4.904, 1.429, 16.658], [7.567, 6.085, 15.562], [10.073, 7.816, 16.56], [3.587, 0.692, 18.842], [1.972, 2.375, 19.014], [9.512, 3.073, 14.364], [5.629, 3.737, 18.396], [7.498, 2.069, 16.835], [4.438, 8.294, 16.564], [5.17, 8.928, 12.72], [0.008, 1.607, 15.544], [4.542, 3.516, 12.824], [2.312, 2.124, 12.445], [0.971, 0.361, 19.637], [4.732, 0.984, 12.6], [0.254, 2.74, 20.28], [6.558, 5.67, 17.672]]}, "structure_after_r2SCAN": {"cell_angstrom": [10.5, 10.5, 30.0], "elements": "O O O O Si Si O Si Si Si Si O O Si O O O O Si O O O Si O O O Si Si O Si Si Si Si O O O O Si O O O Si O Si O O O O Si O O O O O O Si Si O Si O O O O O Si O O O O Si O O Hf O O O O O O O O O O O O O O Hf O Hf O Hf O O Hf O O O O O Hf Hf O Hf O O O O O Hf O Hf Hf Hf O Hf O Hf O Hf O O O O O O Hf Hf Hf O Hf O O O Hf Hf Hf O O O O Hf Hf O O O Bi Bi O Bi O Bi Bi O O Bi O O Bi O O O O Bi", "tags": "11100110101111110100100100100100010101110111101110000011010011101010010111211112112221122211221212112121222222211222121212121112221211212112111211111111111111111111", "positions_angstrom": [[1.246, 2.687, 10.16], [3.252, 4.962, 13.592], [10.228, 2.737, 12.376], [1.158, 9.436, 7.555], [10.282, 9.322, 8.362], [4.728, 7.406, 12.792], [0.582, 5.51, 19.717], [3.871, 9.848, 6.87], [0.95, 2.04, 11.633], [7.702, 5.45, 6.821], [4.14, 0.091, 9.705], [3.39, 7.623, 13.679], [1.535, 4.821, 11.551], [7.479, 6.606, 13.981], [2.733, 10.411, 13.736], [0.611, 0.486, 11.624], [6.388, 6.367, 6.622], [1.051, 6.49, 13.476], [8.786, 3.986, 9.214], [4.925, 8.612, 6.7], [10.249, 4.66, 9.449], [4.45, 1.598, 9.191], [5.206, 7.167, 7.383], [9.544, 9.023, 12.308], [5.641, 7.363, 8.948], [8.546, 9.056, 5.782], [1.791, 7.928, 13.452], [4.771, 2.083, 7.678], [7.656, 3.997, 6.087], [1.208, 4.323, 10.029], [1.164, 9.407, 5.944], [3.706, 4.853, 8.278], [9.131, 0.048, 6.185], [4.811, 4.922, 9.473], [3.899, 6.18, 7.342], [8.373, 5.764, 12.841], [9.299, 10.493, 7.814], [7.568, 4.789, 11.8], [7.358, 10.398, 12.287], [6.767, 5.882, 10.9], [9.624, 7.906, 7.901], [0.32, 9.428, 11.454], [1.103, 8.716, 14.662], [8.375, 9.568, 13.275], [5.574, 10.099, 10.305], [0.422, 7.996, 5.536], [3.106, 0.025, 10.944], [4.408, 6.778, 11.319], [5.424, 6.278, 10.143], [3.931, 3.467, 7.446], [6.352, 2.299, 7.546], [4.395, 0.877, 6.635], [0.125, 0.099, 5.478], [2.744, 9.601, 5.685], [8.838, 0.109, 14.377], [3.227, 0.655, 12.448], [9.46, 7.758, 6.266], [0.994, 4.077, 14.285], [7.792, 2.586, 6.892], [8.871, 6.288, 6.045], [6.787, 3.794, 12.785], [8.199, 3.77, 10.685], [5.851, 6.527, 13.572], [8.246, 1.367, 5.902], [5.836, 10.212, 11.907], [8.867, 2.793, 8.103], [1.562, 8.533, 11.962], [2.251, 5.004, 8.977], [7.91, 5.144, 8.427], [1.664, 5.038, 13.171], [3.472, 9.816, 8.458], [10.532, 9.216, 9.907], [9.044, 0.432, 16.382], [8.028, 9.324, 16.763], [1.843, 9.311, 24.293], [5.971, 5.723, 19.869], [1.327, 7.926, 19.552], [1.498, 6.489, 17.062], [3.511, 5.904, 20.633], [7.085, 5.813, 24.295], [3.277, 4.31, 18.57], [9.114, 7.621, 18.443], [2.157, 7.56, 22.476], [9.9, 9.316, 24.243], [9.897, 5.82, 24.25], [6.193, 7.853, 18.172], [9.009, 0.644, 18.538], [5.938, 0.563, 23.864], [4.687, 4.07, 22.283], [8.529, 5.816, 22.773], [6.464, 0.431, 18.598], [2.296, 6.102, 18.866], [4.687, 0.563, 22.278], [7.413, 4.065, 22.48], [1.781, 0.081, 15.551], [7.412, 0.564, 22.479], [8.687, 3.909, 18.497], [4.643, 5.823, 24.241], [8.744, 5.847, 20.713], [8.631, 2.268, 20.619], [5.941, 4.064, 23.867], [5.136, 0.466, 20.203], [7.411, 7.565, 22.482], [4.839, 4.035, 20.019], [2.16, 0.563, 22.476], [9.94, 0.564, 22.289], [9.899, 2.314, 24.244], [7.086, 9.315, 24.295], [2.158, 4.067, 22.47], [3.275, 9.312, 22.759], [4.644, 9.316, 24.232], [10.051, 0.738, 20.218], [2.576, 9.346, 18.814], [0.695, 0.562, 23.87], [9.939, 4.067, 22.29], [5.937, 7.564, 23.868], [5.412, 10.039, 15.508], [0.695, 4.063, 23.871], [2.949, 1.579, 16.18], [0.693, 7.562, 23.874], [3.639, 9.312, 20.588], [1.842, 5.809, 24.294], [9.045, 9.298, 20.518], [1.842, 2.316, 24.287], [6.24, 9.171, 20.392], [3.477, 2.35, 20.566], [5.063, 7.495, 20.138], [3.278, 5.814, 22.762], [8.527, 9.315, 22.772], [4.645, 2.315, 24.232], [7.462, 2.302, 18.706], [7.086, 2.314, 24.291], [2.915, 9.329, 16.776], [3.741, 7.578, 18.561], [8.53, 2.314, 22.77], [10.015, 7.362, 20.175], [3.276, 2.316, 22.757], [6.026, 2.327, 20.325], [4.93, 5.644, 16.406], [9.94, 7.561, 22.289], [0.314, 9.747, 16.862], [9.713, 4.112, 20.156], [7.665, 9.205, 18.72], [4.687, 7.563, 22.28], [4.823, 3.041, 14.748], [7.783, 8.195, 13.884], [3.423, 4.311, 15.836], [5.141, 1.319, 16.457], [7.795, 6.036, 15.428], [10.299, 7.663, 16.408], [3.885, 0.521, 18.613], [2.263, 2.207, 18.796], [9.692, 3.02, 14.38], [5.905, 3.595, 18.205], [7.759, 1.94, 16.639], [4.757, 8.206, 16.336], [5.279, 8.89, 12.587], [0.233, 1.528, 15.499], [4.731, 3.466, 12.729], [2.441, 2.1, 12.388], [1.28, 0.208, 19.448], [4.876, 0.958, 12.492], [0.562, 2.58, 20.077], [6.814, 5.552, 17.512]]}, "run_times": ["melt and quench of 2 cells with the learned potential PET-MAD, 64 runs (164 atoms): 2,056 to 6,137 s each on 4 vCPUs (AMD EPYC, Intel Xeon).", "r²SCAN relaxation, 128 runs (164 atoms): 102 to 1,683 s each on 16 vCPUs (AMD EPYC, Intel Xeon).", "HSE06 single point, 4 runs (164 atoms): 392 to 1,036 s each on 16 vCPUs (AMD EPYC, Intel Xeon)."]}